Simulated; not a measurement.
{"title": "H(g) + CH₃* → CH₄(g), at a surface Si atom on otherwise H-covered 4H-SiC(11-20)", "sort": "abstraction by a radical", "process": "epitaxy on 4H-SiC from the vapour, or its doping, pretreatment or contamination", "equation": "H(g) + CH₃* → CH₄(g)", "surface": "H-covered 4H-SiC(11-20): the unreconstructed a-plane. Each dangling bond bears H, except at the reacting site. The site is two bonded surface atoms (Si and C), of which the first bears CH₃ and the second H. The step takes place at the first of those two atoms. In the equation, * marks a group on the surface.", "molecules": ["atomic hydrogen"], "series": [{"series": "abstraction by a radical, as the reaction changes (crystal: 4H-SiC; face: (11-20); cover of the other sites: H; other atom's group: H; at a surface Si atom)", "what_changes": "the reaction", "here": "H(g) + CH₃* → CH₄(g)"}, {"series": "abstraction by a radical, as the face changes (reaction: H(g) + CH₃* → CH₄(g); crystal: 4H-SiC; cover of the other sites: H; other atom's group: H)", "what_changes": "the face", "here": "(11-20), at a surface Si atom"}], "method": {"slab": "The slab has 5 atomic layers, and was built at the bulk's r²SCAN+rVV10 lattice constants. Its lowest layer is held, as is the underside's ending of H. The top's reconstruction and cover were chosen, and weren't tested against others. For this record DFT relaxed all but the 32 held atoms of the slab's 115 (Si₄₀C₄₁H₃₄), in a periodic cell of 10.65 by 10.07 Å at 90° (1.07 nm²) that is 25 Å high.", "dft": "Plane-wave PAW DFT in our DFT code, with a cutoff of 510 eV (around which the plane waves fade out), a 2×2 mesh of k-points shifted from Γ by 0.5 and 0.5 of a step, Gaussian smearing of 0.02 eV and a dipole correction. Each gas is one molecule in a box, at the same cutoff. Structures were converged on r²SCAN+rVV10's own forces, to 0.03 eV/Å unless a doubt says otherwise, by our optimiser, in which a learned potential only chooses the next point. Each energy is then a single point with a search for lower electronic states, magnetic ones included. The values in HSE06-D3(BJ), rev-vdW-DF2, RPBE and ωB97M-V are such single points on r²SCAN+rVV10's structures, and not those methods' own minima or saddles. RPBE has no dispersion term, so can put a state that dispersion binds, as it does a large adsorbed molecule, far too high.", "search": "The radical was set down by rule at the most open site, and the path was sought in DFT from there. That came after searches with a learned potential had given no path. Each saddle has a negative curvature in DFT, and was followed down on both sides. Another path, or another reaction altogether, may exist.", "clusters": "A value “on a cluster” is the slab's in HSE06-D3(BJ), plus the named method's less HSE06-D3(BJ)'s on C4H13Si, which is cut from each structure around the reacting atoms, with H on its 7 cut bonds. A gas is its own cluster. Those runs are our DFT code's, all-electron and scalar-relativistic, with the functionals in x2c-TZVPPall with added diffuse functions, and with no counterpoise correction. CCSD(T) is on restricted Hartree–Fock orbitals, with a frozen core and frozen natural orbitals, in x2c-TZVPPall, and MP2 adds the step to x2c-QZVPPall with diffuse functions, without extrapolating. Whatever the cluster leaves out, such as most of a molecule's binding by dispersion, stays the hybrid's. As a test of the cut, the change from r²SCAN+rVV10 to HSE06-D3(BJ) in the barrier differs by 0.02 eV between cluster and slab, or 2% of that value.", "zero_point_terms": "They are harmonic, from the vibrations of 11 atoms at and around the reacting bonds, with all the others held. Each is for r²SCAN+rVV10's own states, and needn't suit a method whose value is between others.", "warnings": "The optimiser's points go through the program's interface for dynamics, which can warn of a trajectory's energy whenever the search jumps to an unrelated structure. A real change of electronic state at a given structure shows against its single point, and is then listed as a doubt."}, "known_errors": ["This sort of step missed our check against measurements. Against 3 measured activation energies for an H atom to take hydrogen from silicon or diamond, with zero-point terms added and the lowest of our mechanisms for each, r²SCAN+rVV10 was off by 0.15 eV on average (131% of their mean size), and too low in each. Most of that error is diamond's, as silicon has almost no barrier.", "On our structures, mostly of non-metals, VASP's single points repeated 133 of r²SCAN+rVV10's barriers to 0.008 eV on average (1% of their mean size), and 159 reaction energies to 0.012 eV (1%). A finer k-mesh moved such values by under 0.01 eV on average (under 1%), and by 0.17 eV at most.", "Energies are electronic ones, extrapolated to no smearing, with no zero-point, thermal or entropy terms and no spin–orbit coupling. They hold for this slab and coverage, and the slab's size wasn't varied for this case."], "reacting_bonds": {"site_and_mechanism": "the radical bonds to the C atom", "bonds_to_form": ["H116–C112"], "bonds_to_break": ["Si9–C112"]}, "outcome": "One saddle was found on the path.", "values": [{"quantity": "barrier", "definition": "The energy of the saddle less that of the path's start. That minimum lies above the reactants apart in ωB97M-V on a cluster, so there the rise from the gas is larger.", "eV": {"r²SCAN+rVV10": 0.78, "CCSD(T) on a cluster": 1.1, "HSE06-D3(BJ)": 0.91, "rev-vdW-DF2": 0.65, "RPBE": 0.7, "ωB97M-V": null, "ωB97M-V on a cluster": 1.08}, "agreement": "The slab's 3 methods with dispersion span 0.26 eV, or 33% of r²SCAN+rVV10's value.", "zero_point_term_to_add_eV": {"r²SCAN+rVV10": 0.06}}, {"quantity": "saddle's energy from the gas", "definition": "The energy of the saddle less that of the reactants apart. It's negative where the saddle lies below the gas's level.", "eV": {"r²SCAN+rVV10": 0.75, "CCSD(T) on a cluster": 1.09, "HSE06-D3(BJ)": 0.9, "rev-vdW-DF2": 0.62, "RPBE": 0.74, "ωB97M-V": 1.12, "ωB97M-V on a cluster": 1.11}, "agreement": "The slab's 4 methods with dispersion agree on the sign, and span 0.50 eV, or 67% of r²SCAN+rVV10's value. RPBE, without dispersion, has the same sign as r²SCAN+rVV10.", "zero_point_term_to_add_eV": {"r²SCAN+rVV10": 0.07}}, {"quantity": "reverse barrier", "definition": "The energy of the saddle less that of the path's end.", "eV": {"r²SCAN+rVV10": 1.94, "CCSD(T) on a cluster": 2.11, "HSE06-D3(BJ)": 1.96, "rev-vdW-DF2": 1.92, "RPBE": 2.18, "ωB97M-V": 2.09, "ωB97M-V on a cluster": 2.03}, "agreement": "The slab's 4 methods with dispersion span 0.17 eV, or 9% of r²SCAN+rVV10's value.", "zero_point_term_to_add_eV": {"r²SCAN+rVV10": -0.16}}, {"quantity": "largest rise", "definition": "Each method's own largest rise from one state to a later one, between the reactants and the products, among the states that it calculated. In r²SCAN+rVV10 it's from the path's start to the saddle.", "eV": {"r²SCAN+rVV10": 0.78, "CCSD(T) on a cluster": 1.1, "HSE06-D3(BJ)": 0.91, "rev-vdW-DF2": 0.65, "RPBE": 0.74, "ωB97M-V": null, "ωB97M-V on a cluster": 1.11}, "agreement": "The slab's 3 methods with dispersion span 0.26 eV, or 33% of r²SCAN+rVV10's value.", "zero_point_term_to_add_eV": {"r²SCAN+rVV10": 0.06}}, {"quantity": "adsorption energy", "definition": "The energy of the path's start less that of the reactants apart. It's negative where the gas binds, before it reacts. That state is only where the aimed path led.", "eV": {"r²SCAN+rVV10": -0.03, "CCSD(T) on a cluster": -0.01, "HSE06-D3(BJ)": -0.01, "rev-vdW-DF2": -0.03, "RPBE": 0.04, "ωB97M-V": null, "ωB97M-V on a cluster": 0.03}, "agreement": "The slab's 3 methods with dispersion agree on the sign, and span 0.02 eV. ωB97M-V on a cluster has the opposite sign to r²SCAN+rVV10.", "zero_point_term_to_add_eV": {"r²SCAN+rVV10": 0.01}}, {"quantity": "reaction energy", "definition": "The energy of the products apart less that of the reactants apart. It's negative where the step releases energy. The surface after was relaxed from this path's end, and may not be in its lowest form.", "eV": {"r²SCAN+rVV10": -1.07, "CCSD(T) on a cluster": -0.86, "HSE06-D3(BJ)": -0.89, "rev-vdW-DF2": -1.17, "RPBE": -1.51, "ωB97M-V": -0.82, "ωB97M-V on a cluster": -0.78}, "agreement": "The slab's 4 methods with dispersion agree on the sign, and span 0.35 eV, or 33% of r²SCAN+rVV10's value. RPBE, without dispersion, has the same sign as r²SCAN+rVV10.", "zero_point_term_to_add_eV": {"r²SCAN+rVV10": 0.19}}, {"quantity": "reaction energy before anything leaves", "definition": "The energy of the path's end less that of the reactants apart.", "eV": {"r²SCAN+rVV10": -1.2, "CCSD(T) on a cluster": -1.02, "HSE06-D3(BJ)": -1.05, "rev-vdW-DF2": -1.3, "RPBE": -1.45, "ωB97M-V": -0.97, "ωB97M-V on a cluster": -0.92}, "agreement": "The slab's 4 methods with dispersion agree on the sign, and span 0.33 eV, or 28% of r²SCAN+rVV10's value. RPBE, without dispersion, has the same sign as r²SCAN+rVV10.", "zero_point_term_to_add_eV": {"r²SCAN+rVV10": 0.23}}, {"quantity": "desorption energy of what leaves", "definition": "The energy of the products apart less that of the path's end. It includes the surface's relaxation afterwards, and no barrier to it was searched for.", "eV": {"r²SCAN+rVV10": 0.13, "CCSD(T) on a cluster": 0.15, "HSE06-D3(BJ)": 0.16, "rev-vdW-DF2": 0.13, "RPBE": -0.07, "ωB97M-V": 0.15, "ωB97M-V on a cluster": 0.14}, "agreement": "The slab's 4 methods with dispersion agree on the sign, and span 0.03 eV, or 23% of r²SCAN+rVV10's value. RPBE, without dispersion, has the opposite sign to r²SCAN+rVV10.", "zero_point_term_to_add_eV": {"r²SCAN+rVV10": -0.04}}], "rate_constants": {"about": "log₁₀ of rates in s⁻¹ over one saddle at one site, by harmonic transition-state theory. Each takes its method's energies, and r²SCAN+rVV10's quantum vibrations of the atoms that the zero-point terms cover, with those under 50 cm⁻¹ raised to that. The spread is that of the methods with dispersion. It isn't the whole error, since tunnelling, other paths, anharmonic motion and the other atoms' entropy are left out. None is given where a barrier is too low for the theory, or from a molecule that the method binds by under 3kT. They haven't been checked against measurements, and aren't rates of growth or etching.", "tables": [{"of": "From the gas over the saddle. It's for a free site and an ideal gas at 1 Torr, and holds while adsorbed molecules mostly desorb again. None is given where they would mostly fill the site.", "rates": [{"celsius": 1100, "log10_per_second": {"r²SCAN+rVV10": 2.4, "CCSD(T) on a cluster": 1.2, "HSE06-D3(BJ)": 1.9, "rev-vdW-DF2": 2.9, "RPBE": 2.5, "ωB97M-V": 1.1, "ωB97M-V on a cluster": 1.1}, "spread_in_decades": 1.8}, {"celsius": 1350, "log10_per_second": {"r²SCAN+rVV10": 2.9, "CCSD(T) on a cluster": 1.8, "HSE06-D3(BJ)": 2.4, "rev-vdW-DF2": 3.3, "RPBE": 2.9, "ωB97M-V": 1.7, "ωB97M-V on a cluster": 1.8}, "spread_in_decades": 1.6}, {"celsius": 1600, "log10_per_second": {"r²SCAN+rVV10": 3.2, "CCSD(T) on a cluster": 2.3, "HSE06-D3(BJ)": 2.8, "rev-vdW-DF2": 3.6, "RPBE": 3.3, "ωB97M-V": 2.2, "ωB97M-V on a cluster": 2.3}, "spread_in_decades": 1.4}]}]}, "notes": ["ωB97M-V gave no energy for the path's start. Its self-consistent calculation didn't converge."], "states": {"about": "All of these are r²SCAN+rVV10's, unless a key names another method. An atom's number is its place in the cell, and a bonded neighbour is any atom within about 1.3 times the sum of the covalent radii, which at a saddle can be a mere contact. Energies count from the surface before the step, with any arriving gas far away. An imaginary wavenumber is from DFT's curvature along a direction that the optimiser's model gave, so its size is a lower limit. Stiff vibrations are the harmonic ones above 1300 cm⁻¹, of the atoms around the reacting bonds alone. Atoms' moments are Hirshfeld's. A slab's gap and edges are those of the whole thin slab at its k-points, surface states and underside included, so they aren't the material's own. Those points omit Γ, so they can overstate even the slab's gap, and serve only to compare states. Where a molecule has no bound empty level, its LUMO is a state of its box. The dipole is the whole cell's, and is positive where its positive end is on top.", "in_order": [{"state": "the surface before the step", "is": "a minimum", "lengths_Å": {"Si9–C112": 1.88}, "stiff_vibrations_per_cm": [1447, 1458, 3011, 3017, 3028, 3091, 3133], "bonded_neighbours_Å": {"Si9": "C8 1.87, C11 1.87, C112 1.88, C23 1.90", "C112": "H113 1.09, H115 1.09, H114 1.10, Si9 1.88"}, "bader_charges_e": {"Si9": 2.91, "C112": -0.73}, "gap_eV": {"r²SCAN+rVV10": 3.95, "HSE06-D3(BJ)": 4.54}, "band_edges_from_the_vacuum_eV": {"r²SCAN+rVV10": {"highest_filled": -5.49, "lowest_empty": -1.54}, "HSE06-D3(BJ)": {"highest_filled": -5.89, "lowest_empty": -1.35}}, "dipole_e_Å": 0.06}, {"state": "the arriving gas", "is": "an atom of H", "bonded_neighbours_Å": {"H116": "none"}, "bader_charges_e": {"H116": 0.0}, "moments_muB": {"molecule": 1.0, "H116": 1.0}}, {"state": "the path's start", "is": "a minimum", "energy_eV": -0.03, "lengths_Å": {"H116–C112": 2.9, "Si9–C112": 1.88}, "stiff_vibrations_per_cm": [1441, 1454, 3010, 3014, 3029, 3089, 3132], "bonded_neighbours_Å": {"Si9": "C8 1.87, C11 1.87, C112 1.88, C23 1.90", "C112": "H113 1.09, H115 1.09, H114 1.10, Si9 1.88", "H116": "none"}, "bader_charges_e": {"Si9": 2.9, "C112": -0.73, "H116": 0.0}, "moments_muB": {"cell": 1.0, "H116": 0.94}, "gap_eV": {"r²SCAN+rVV10": 2.86, "HSE06-D3(BJ)": 4.51}, "dipole_e_Å": 0.04}, {"state": "the saddle", "is": "a saddle", "energy_eV": 0.75, "lengths_Å": {"H116–C112": 1.51, "Si9–C112": 2.16}, "angles_deg": {"Si9–C112–H116": 170}, "imaginary_wavenumber_per_cm": 1234, "stiff_vibrations_per_cm": [1351, 1359, 3017, 3020, 3031, 3196, 3238], "bonded_neighbours_Å": {"Si9": "C8 1.87, C11 1.87, C23 1.90, C112 2.16", "C112": "H113 1.08, H115 1.08, H114 1.09, Si9 2.16", "H116": "none"}, "bader_charges_e": {"Si9": 2.52, "C112": -0.43, "H116": -0.08}, "moments_muB": {"cell": 1.0, "H116": 0.46, "Si9": 0.23}, "gap_eV": {"r²SCAN+rVV10": 1.83, "HSE06-D3(BJ)": 2.2}, "dipole_e_Å": -0.14}, {"state": "the path's end", "is": "a minimum", "energy_eV": -1.2, "lengths_Å": {"H116–C112": 1.09, "Si9–C112": 4.17}, "bonded_neighbours_Å": {"Si9": "C8 1.87, C11 1.88, C23 1.88", "C112": "H116 1.09, H115 1.09, H114 1.09, H113 1.09", "H116": "C112 1.09"}, "bader_charges_e": {"Si9": 2.15, "C112": 0.0, "H116": 0.0}, "moments_muB": {"cell": 1.0, "Si9": 0.58}, "gap_eV": {"r²SCAN+rVV10": 1.89, "HSE06-D3(BJ)": 2.33}, "dipole_e_Å": 0.0}, {"state": "the surface after the step", "is": "a minimum", "stiff_vibrations_per_cm": [3028, 3034], "bonded_neighbours_Å": {"Si9": "C8 1.87, C11 1.88, C23 1.88"}, "bader_charges_e": {"Si9": 2.15}, "moments_muB": {"cell": 1.0, "Si9": 0.6}, "gap_eV": {"r²SCAN+rVV10": 1.9, "HSE06-D3(BJ)": 2.34}, "band_edges_from_the_vacuum_eV": {"r²SCAN+rVV10": {"highest_filled": -4.56, "lowest_empty": -2.65}, "HSE06-D3(BJ)": {"highest_filled": -4.84, "lowest_empty": -2.5}}, "dipole_e_Å": -0.01}, {"state": "the leaving gas", "is": "a molecule of CH₄", "lengths_Å": {"H116–C112": 1.09}, "bonded_neighbours_Å": {"C112": "H114 1.09, H113 1.09, H115 1.09, H116 1.09", "H116": "C112 1.09"}, "bader_charges_e": {"C112": 0.02, "H116": 0.0}, "homo_lumo_gap_eV": {"r²SCAN+rVV10": 9.73, "HSE06-D3(BJ)": 10.18}}]}, "structures": {"about": "Positions in Å of the reacting groups and the atoms that hold them, with the vacuum along +z. The slab is periodic in its plane, so two bonded atoms may be printed a cell apart. The minima and saddles are r²SCAN+rVV10's.", "the path's start": "C8 6.20 4.39 13.31; Si9 4.46 5.07 13.39; C11 4.47 6.94 13.30; C23 3.55 4.41 11.85; C112 3.83 4.70 15.13; H113 3.72 3.66 15.40; H114 4.59 5.13 15.78; H115 2.90 5.23 15.36; H116 3.00 4.20 17.85", "the saddle": "C8 6.20 4.39 13.31; Si9 4.45 5.06 13.37; C11 4.46 6.93 13.31; C23 3.55 4.40 11.83; C112 3.86 4.76 15.42; H113 3.81 3.68 15.46; H114 4.79 5.25 15.70; H115 2.96 5.34 15.40; H116 3.64 4.71 16.91", "the path's end": "C8 6.19 4.38 13.32; Si9 4.44 5.05 13.33; C11 4.45 6.93 13.32; C23 3.55 4.40 11.81; C112 4.21 7.14 16.93; H113 3.93 6.17 16.54; H114 5.20 7.41 16.57; H115 3.48 7.89 16.61; H116 4.22 7.11 18.02"}, "run_times": ["relaxations with the learned potential PET-MAD and D3(BJ) (115 atoms): 71 s on 8 vCPUs (AMD EPYC).", "search for the step's paths with the learned potential PET-MAD and D3(BJ), 2 runs (116 atoms): 929 to 2,885 s each on 16 vCPUs (AMD EPYC).", "search for the lowest product with the learned potential PET-MAD and D3(BJ), 2 runs (116 atoms): 144 to 147 s each on 16 vCPUs (AMD EPYC).", "r²SCAN+rVV10 relaxation in our DFT code, with the learned potential PET-MAD choosing the steps, 5 runs (111 to 115 atoms): 53 to 184 s each on 16 vCPUs (AMD EPYC, AMD EPYC 9755, Intel Xeon, Intel Xeon 6975P-C).", "r²SCAN+rVV10 single point in our DFT code, with a search for lower electronic states, 8 runs (111 to 116 atoms): 67 to 308 s each on 16 vCPUs (AMD EPYC, AMD EPYC 9755, Intel Xeon).", "r²SCAN+rVV10 relaxation of a molecule in our DFT code, with the learned potential PET-MAD choosing the steps, 3 runs (1 to 5 atoms): 32 to 51 s each on 8 vCPUs (AMD EPYC, AMD EPYC 9755, Intel Xeon).", "r²SCAN+rVV10 single point of a molecule in our DFT code, with a search for lower electronic states, 3 runs (1 to 5 atoms): 26 to 34 s each on 8 vCPUs (AMD EPYC, AMD EPYC 9755).", "rev-vdW-DF2 single point of a molecule in our DFT code, with a search for lower electronic states, 3 runs (1 to 5 atoms): 10 to 16 s each on 8 vCPUs (AMD EPYC, Intel Xeon).", "RPBE single point of a molecule in our DFT code, with a search for lower electronic states, 3 runs (1 to 5 atoms): 7 to 12 s each on 8 vCPUs (AMD EPYC, Intel Xeon).", "HSE06-D3(BJ) single point of a molecule in our DFT code, with a search for lower electronic states, 3 runs (1 to 5 atoms): 8 to 19 s each on 8 vCPUs (AMD EPYC, Intel Xeon).", "ωB97M-V single point of a molecule in our DFT code, with a search for lower electronic states, 3 runs (1 to 5 atoms): 18 to 62 s each on 8 vCPUs (AMD EPYC, Intel Xeon).", "rev-vdW-DF2 single point in our DFT code, with a search for lower electronic states, 3 runs (111 to 115 atoms): 42 to 70 s each on 16 vCPUs (AMD EPYC, Intel Xeon).", "RPBE single point in our DFT code, with a search for lower electronic states, 3 runs (111 to 115 atoms): 45 to 84 s each on 16 vCPUs (AMD EPYC, AMD EPYC 9755, Intel Xeon).", "HSE06-D3(BJ) single point in our DFT code, with a search for lower electronic states, 3 runs (111 to 115 atoms): 239 to 626 s each on 16 vCPUs (AMD EPYC, AMD EPYC 9755, Intel Xeon).", "ωB97M-V single point in our DFT code, with a search for lower electronic states, 3 runs (111 to 115 atoms): 878 to 3,308 s each on 16 vCPUs (AMD EPYC, Intel Xeon).", "r²SCAN+rVV10 force constants by finite differences in our DFT code, 7 runs (111 to 116 atoms): 779 to 3,251 s each on 16 vCPUs (AMD EPYC, Intel Xeon).", "r²SCAN+rVV10 force constants by finite differences in our DFT code, 3 runs (1 to 5 atoms): 24 to 117 s each on 8 vCPUs (AMD EPYC, Intel Xeon).", "r²SCAN+rVV10 search for saddles and their ends in our DFT code, with the learned potential PET-MAD choosing the steps (116 atoms): 2,827 s on 16 vCPUs (Intel Xeon).", "rev-vdW-DF2 single points on 4 structures in our DFT code, with a search for lower electronic states (116 atoms): 484 s on 16 vCPUs (Intel Xeon).", "RPBE single points on 4 structures in our DFT code, with a search for lower electronic states (116 atoms): 497 s on 16 vCPUs (Intel Xeon).", "HSE06-D3(BJ) single points on 4 structures in our DFT code, with a search for lower electronic states (116 atoms): 73 s on one H100.", "ωB97M-V single points on 4 structures in our DFT code, with a search for lower electronic states (116 atoms): 2,109 s on one H100.", "single points of a molecule or a capped cluster in HSE06-D3(BJ), ωB97M-V, r²SCAN+rVV10, in a triple-zeta basis, in our DFT code, 7 runs (1 to 18 atoms): 3 to 87 s each on 8 vCPUs (AMD EPYC, Intel Xeon).", "CCSD(T) of a molecule or a capped cluster in a triple-zeta basis, with MP2 in a quadruple-zeta one, in our DFT code, 7 runs (1 to 18 atoms): 2 to 534 s each on 8 vCPUs (AMD EPYC, Intel Xeon)."]}